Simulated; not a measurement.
{"formula": "Rh2FeAl", "space_group": "Fm-3m", "property": "magnetic moments under pressure", "method": {"name": "r²SCAN, from cells of slightly less and more volume with the shape and atoms relaxed, at 0 K", "program": "dft", "known_error": "In our tests of r²SCAN on three strongly magnetic metals, the net moment's fall with pressure was within 12% of the measured one in two of them, but three times too small in YFe₂, and in 29 crystals whose d ln m/d ln V was 1 or more, another meta-GGA found no magnetic order in half, and typically differed by a factor of two in the rest."}, "notes": ["The remaining notes are on the crystal's structure and ground state.", "r²SCAN can give a metal moments that are too large, or that the real one lacks, and can choose the wrong order."], "caution": "Some of these results are doubtful; see the notes after them.", "structure": {"cell": {"a": 5.974}, "sites": [["Rh", "8c", 0.25, 0.25, 0.25], ["Fe", "4a", 0, 0, 0], ["Al", "4b", 0.5, 0.5, 0.5]], "relaxed_in": "r²SCAN", "starting_structure": "a calculated one from the Open Quantum Materials Database"}, "values": {"log_moment_slope_with_log_volume": 0.39, "hydrostatic_bulk_modulus_GPa": 213}, "ground_state": {"method": "r²SCAN", "program": "dft", "energy_above_hull_meV_per_atom": 0, "magnetic_order": "ferromagnetic"}, "notes_on_the_results": {"notes": ["With 2% less and more volume (steps of 0.02 in ln V), and the shape and atoms relaxed, in the same magnetic order, the pressure changes by +4.46 and −4.07 GPa, which is a bulk modulus of 213 GPa.", "The integral of the spin density's size, which is 1.22 μB per atom, changes by −0.71% when squeezed and by +0.84% when stretched, so d ln m/d ln V is 0.39. The net moment changes by −0.023 and +0.028 μB per formula unit.", "Its elastic constants didn't settle whether the structure is mechanically stable, and these results are for it with its symmetry kept."]}, "run_times": {"this_property": ["r²SCAN relaxation in a fixed cell, 3 runs (4 atoms, 16×16×16 k-mesh, spin-polarised, 1 step): 7 to 8 s each on 16 vCPUs (AMD EPYC), summing to 22 s."]}}